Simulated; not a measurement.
{"title": "Mg dissolved in Ni₂Al₃", "series": ["Guests in Ni₂Al₃, on the Al site", "Guests in Ni₂Al₃, on the Ni site", "Mg in intermetallic compounds, on a host atom's site"], "method": "Plane-wave PAW DFT in our DFT code, in a neutral periodic cell of the ideal crystal, of fixed size, at 0 K, with no zero-point energy or spin–orbit coupling. The learned potential PET-MAD-S 1.6 proposed starting structures, and gives none of the values. r²SCAN relaxed them with quicker settings: a 2×2×2 k-mesh, a smearing of 0.2 eV, coarser grids, larger cores for a host's late metals, and plane waves that fade out around 390 eV. r²SCAN's energies are single points at those structures, on a 6×6×6 mesh (interpolated from a coarser one) with that cutoff at 510 eV and a search for lower electronic and magnetic states, and are extrapolated from a smearing of 0.1 eV to none. PBEsol, RPBE and optB86b-vdW gave single points on the coarse mesh, with spin only where r²SCAN has moments and with those structures stretched to each one's own lattice, and take r²SCAN's correction for the mesh.", "definitions": "A solution energy is that of putting one guest atom in the crystal, and is positive where that costs energy. The guest comes from hexagonal close-packed Mg. A removed host atom goes to a reservoir at either of two limits. Each is where the host meets that pure element (face-centred cubic Ni; face-centred cubic Al) or, if that comes first, where the other element's vacancies cost nothing. Each method has its own limits, which are named as in r²SCAN. These are outer bounds, which ignore antisites, the host's other compounds and any that the guest would form. A relaxation volume is by how much the defect would swell the crystal at a fixed shape (which the bulk modulus also assumes), from the cell's pressure. The strain energy is roughly what that swelling would take off the solution energy, and hasn't been taken off. A route's highest saddle includes the making of any vacancy, and so is its activation energy in equilibrium, along its easiest direction. Routes and sites that aren't listed aren't compared, and may be lower.", "known_errors": "These solution energies haven't been checked against measurements. In compounds, activation energies were on average 51% off the measured ones, and 9 of 10 were too high. That misses our mark for the values. In tests, a final mesh 1.6 times as dense moved 9 solution energies by 0.03 eV on average (0.9% of their size, and 0.06 eV at most). Cells of twice the size moved 15 solution energies by 0.05 eV on average (1.4% of their size, and 0.19 eV at most). VASP in our DFT code's place moved 9 solution energies by 0.01 eV on average (0.3% of their size, and 0.03 eV at most).", "doubts": ["Some of these results are doubtful; see the notes after them."], "host": {"name": "Ni₂Al₃", "structure": "Ni₂Al₃ type", "space_group": "P-3m1 (164)", "r²SCAN lattice constants, Å": [4.005, 4.005, 4.869], "r²SCAN bulk modulus, GPa": 145, "supercell": "90 sites, at least 11.96 Å from their images", "formation energy, eV per atom": {"r²SCAN": -0.64, "PBEsol": -0.62, "RPBE": -0.6, "optB86b-vdW": -0.62}, "r²SCAN mean Bader charges, e": {"Ni": -2.75, "Al": 1.83}, "r²SCAN chemical potentials, in eV from the pure elements'": {"Ni-rich": {"Ni": 0.0, "Al": -1.06}, "Al-rich": {"Ni": -1.6, "Al": 0.0}}}, "sites": {"on the Ni site": {"solution energy, eV": {"against pure Ni": {"r²SCAN": 2.71, "PBEsol": 2.69, "RPBE": 2.51, "optB86b-vdW": 2.59}, "Ni-rich": {"r²SCAN": 2.71, "PBEsol": 2.69, "RPBE": 2.51, "optB86b-vdW": 2.59}, "Al-rich": {"r²SCAN": 1.11, "PBEsol": 1.13, "RPBE": 1.03, "optB86b-vdW": 1.05}}, "agreement": "r²SCAN, PBEsol, RPBE and optB86b-vdW put its value against pure Ni from 2.51 to 2.71 eV, a spread of 7% of r²SCAN's value.", "in r²SCAN": {"guest's nearest atoms' distances, Å": {"Al": [2.55, 2.57, 2.6, 2.6, 2.6, 2.71, 2.71, 2.71], "Ni": [2.68, 2.68, 2.68]}, "guest's Bader charge, e": 1.49, "guest's Bader volume, Å³": 5.3, "guest's moment, μB": 0.0, "relaxation volume, Å³": 12.3, "those distances in the perfect crystal, Å": {"Al": [2.42, 2.42, 2.42, 2.42, 2.44, 2.52, 2.52, 2.52], "Ni": [2.72, 2.72, 2.72]}, "guest's distance from the site, Å": 0.01, "largest move of a host atom, Å": 0.23, "strain energy of the fixed cell, eV": 0.06, "atoms around the guest (x y z from it, Å)": "Al 0.00 0.00 -2.55; Al 0.00 0.00 2.57; Al 0.00 -2.43 -0.92; Al 2.11 1.22 -0.92; Al -2.11 1.22 -0.92; Ni 1.98 -1.14 -1.40; Ni -1.98 -1.14 -1.40; Ni 0.00 2.29 -1.40; Al -2.17 -1.25 1.05; Al 2.17 -1.25 1.05; Al 0.00 2.50 1.05"}}, "on the Al site": {"solution energy, eV": {"against pure Al": {"r²SCAN": 1.16, "PBEsol": 1.09, "RPBE": 1.0, "optB86b-vdW": 1.01}, "Ni-rich": {"r²SCAN": 0.09, "PBEsol": 0.05, "RPBE": 0.01, "optB86b-vdW": -0.02}, "Al-rich": {"r²SCAN": 1.16, "PBEsol": 1.09, "RPBE": 1.0, "optB86b-vdW": 1.01}}, "agreement": "r²SCAN, PBEsol, RPBE and optB86b-vdW put its value against pure Al from 1.00 to 1.16 eV, a spread of 14% of r²SCAN's value.", "in r²SCAN": {"guest's nearest atoms' distances, Å": {"Ni": [2.5, 2.5, 2.59, 2.59, 2.59], "Al": [2.74, 2.74, 2.74, 2.9, 2.9, 2.9]}, "guest's Bader charge, e": 1.57, "guest's Bader volume, Å³": 5.5, "guest's moment, μB": 0.0, "relaxation volume, Å³": 4.3, "those distances in the perfect crystal, Å": {"Ni": [2.42, 2.44, 2.52, 2.52, 2.52], "Al": [2.73, 2.73, 2.73, 2.88, 2.88, 2.88]}, "guest's distance from the site, Å": 0.03, "largest move of a host atom, Å": 0.09, "strain energy of the fixed cell, eV": 0.01, "atoms around the guest (x y z from it, Å)": "Ni 0.00 0.00 -2.50; Ni 0.00 0.00 2.50; Ni -2.05 1.18 -1.05; Ni 2.05 1.18 -1.05; Ni 0.00 -2.36 -1.05; Al -2.03 1.17 1.43; Al 2.03 1.17 1.43; Al 0.00 -2.34 1.43; Al 0.00 2.30 -1.76; Al 2.00 -1.15 -1.76; Al -1.99 -1.15 -1.76", "each Wyckoff site's energy over the lowest, with the quicker settings, eV": [["1a", 0.07], ["2d", 0.0]]}}}, "compared": {"Ni-rich": {"lowest of these sites": {"r²SCAN": "Al site", "PBEsol": "Al site", "RPBE": "Al site", "optB86b-vdW": "Al site"}, "each route's highest saddle over the guest on its lowest site, eV": {"by Ni vacancies": {"r²SCAN": 6.64, "PBEsol": 6.56, "RPBE": 6.08, "optB86b-vdW": 6.37}, "by Al vacancies": {"r²SCAN": 2.91, "PBEsol": 2.69, "RPBE": 2.43, "optB86b-vdW": 2.51}}, "lowest of these routes": {"r²SCAN": "by Al vacancies", "PBEsol": "by Al vacancies", "RPBE": "by Al vacancies", "optB86b-vdW": "by Al vacancies"}}, "Al-rich": {"lowest of these sites": {"r²SCAN": "Ni site", "PBEsol": "Al site", "RPBE": "Al site", "optB86b-vdW": "Al site"}, "each route's highest saddle over the guest on its lowest site, or in a pair with a vacancy where that lies lower, eV": {"by Ni vacancies": {"r²SCAN": 2.43, "PBEsol": 2.42, "RPBE": 2.15, "optB86b-vdW": 2.25}, "by Al vacancies": {"r²SCAN": 4.02, "PBEsol": 3.72, "RPBE": 3.45, "optB86b-vdW": 3.54}}, "such a pair's depth under the lowest site, with its vacancy paid for and with no clusters, eV": {"on Ni sites": {"r²SCAN": -0.01, "PBEsol": -0.06, "RPBE": 0.03, "optB86b-vdW": -0.02}}, "lowest of these routes": {"r²SCAN": "by Ni vacancies", "PBEsol": "by Ni vacancies", "RPBE": "by Ni vacancies", "optB86b-vdW": "by Ni vacancies"}}}, "notes_on_the_results": {"doubts": ["The route by Ni vacancies has doubts, which its own record lists.", "The route by Al vacancies has doubts, which its own record lists."]}, "run_times": ["r²SCAN relaxation of the perfect supercell, in our DFT code (90 atoms): 26 s on 16 vCPUs (AMD EPYC).", "r²SCAN single points at the full cutoff, on the fine mesh with a search for lower electronic states, and on the coarse mesh, in our DFT code, 3 runs (90 atoms): 25 to 26 s each on one H100.", "single points in PBEsol, RPBE, optB86b-vdW, in our DFT code, 3 runs (90 atoms): 9 to 13 s each on one H100.", "relaxations of a reference crystal or molecule in each functional, in our DFT code, 8 runs (1 to 5 atoms): 6 to 34 s each on 8 vCPUs (AMD EPYC, Intel Xeon).", "a search for single sites' forms with the learned potential PET-MAD-S 1.6, which only proposes structures, 2 runs (90 atoms): 93 to 131 s each on 4 vCPUs (AMD EPYC).", "r²SCAN relaxations of one site, in our DFT code, 2 runs (90 atoms): 32 to 81 s each on 8 vCPUs (AMD EPYC 9755, Intel Xeon 6975P-C)."]}